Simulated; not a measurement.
{"formula": "GeSe", "space_group": "Pnma", "property": "an insulator's quasiparticle gap, as photoemission measures it", "method": {"name": "a repeat of G₀W₀, starting from the crystal as relaxed in r²SCAN+rVV10", "program": "VASP 6.6.1", "settings": {"start": "r²SCAN"}, "as_run": ["G₀W₀ was repeated only on a coarser k-mesh and with the smaller bases, with no estimate of the repeat's own error. The corrections for finer meshes and for the largest basis are our DFT code's in both results, and are unchecked."], "by_quantity": ["band gap, least direct gap: G₀W₀ from r²SCAN"], "the_first_calculation_in_general": "One step of many-body perturbation theory corrects a starting functional's band edges for screened exchange and correlation. Excitons, phonons and spin–orbit coupling, which usually lower absorption edges, are left out. Started from r²SCAN it averaged 0.1 eV above 24 simple solids' measured gaps, and started from HSE06 0.3, scattering by 0.2. From r²SCAN, shallow filled d levels left gaps too narrow, by 1.4 eV in CuCl and 0.5 in ZnO, probably partly because our basis is incomplete. Our DFT code calculates the quasiparticle levels. Our own scripts extrapolate them in plane waves and k-points, interpolate the corrections onto the crystal's denser bands, and for heavy atoms may estimate spin–orbit coupling from its effect in r²SCAN."}, "notes": ["VASP repeated G₀W₀ from r²SCAN on the ground state's structure, with its own PAW files, on 4 k-points. VASP also repeated the runs that extrapolate the basis, up to a cutoff of 165 eV in the screening, on a coarse mesh. The corrections for finer meshes and higher cutoffs are our DFT code's."], "caution": "Some of these results are doubtful; see the notes after them.", "values": {"band_gap_by_G₀W₀_from_r²SCAN_in_eV": 1.54, "least_direct_gap_by_G₀W₀_from_r²SCAN_in_eV": 1.54, "excess_of_the_least_direct_gap_over_the_band_gap_by_G₀W₀_from_r²SCAN_in_eV": 0}, "structure": {"cell": {"a": 10.957, "b": 3.798, "c": 4.547}, "sites": [["Ge", "4c", 0.1242, 0.25, 0.1164], ["Se", "4c", 0.3518, 0.25, 0.9896]], "relaxed_in": "r²SCAN+rVV10", "starting_structure": "a measured one from the Crystallography Open Database"}, "notes_on_the_results": {"notes": ["Band gap by G₀W₀: 1.54 eV with VASP's runs in place of those of our DFT code, against 1.53 from our DFT code alone.", "G₀W₀ was repeated only on a coarser k-mesh and with the smaller bases, with no estimate of the repeat's own error. The corrections for finer meshes and for the largest basis are our DFT code's in both results, and are unchecked."]}, "run_times": {"this_calculation": ["VASP, G₀W₀@r²SCAN quasiparticle energies with their ground state, 3 runs (8 atoms, 4 k-points): from 6.4 min (528 bands, 100 eV screening cutoff) to 13 min (1,008 bands, 165 eV screening cutoff) on 16 vCPUs, summing to 26 min."]}}